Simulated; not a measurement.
{"formula": "CoNiSn6", "space_group": "C2/m", "property": "Mössbauer parameters", "of": {"nucleus": "119Sn"}, "method": {"name": "r²SCAN", "program": "dft", "known_error": "In our tests its isomer shifts missed 27 measured ones by 0.12 mm/s on average, and its splittings were typically a quarter off, and too large for tin(II)."}, "notes": ["The parameters are for atoms at rest. Velocities are for the γ ray of 23.87 keV. The splitting has the sign of eQVzz, for the excited level's tabulated quadrupole moment Q of −132 mb (Stone, IAEA, INDC(NDS)-0833, 2021). A site's number counts its element's sites in the structure's order.", "The isomer shift is against CaSnO₃ or SnO₂, from the density at the nucleus by a straight line that is fitted to the measured shifts of 27 sites. How well it ranks similar crystals hasn't been tested.", "Spin–orbit coupling is left out, which can move the gradients at and beside Sn. In our tests it moved some heavy elements' by next to nothing, and Bi's in Bi₂Se₃ by over half.", "The remaining notes are on the crystal's structure and ground state.", "r²SCAN puts the magnetic metals Cr, Fe and Co too low in energy beside many of their compounds, so one that has been made can seem unstable, most of all where that element is among its competing phases. r²SCAN puts grey tin, the reference for Sn, about 0.1 eV per atom too far below white tin, the metal (against the real difference in Mehl et al., arXiv:2010.07168). So a metal's formation energy can be about 0.1 eV too high for each Sn atom, as our fit to measured intermetallics also finds, with a wide scatter. That changes its energy above the hull only where elemental Sn is a competing phase."], "values": {"sites": {"Sn1": {"isomer_shift_mm_per_s": 2.11, "quadrupole_splitting_mm_per_s": 0.32, "Vzz_1e21_V_per_m2": -3.81, "asymmetry": 0.39, "Vzz_axis": "towards a neighbouring Co"}, "Sn2": {"isomer_shift_mm_per_s": 2.24, "quadrupole_splitting_mm_per_s": 1.46, "Vzz_1e21_V_per_m2": -17.6, "asymmetry": 0.03, "Vzz_axis": "along its bonds to Co and Ni"}, "Sn3": {"isomer_shift_mm_per_s": 2.04, "quadrupole_splitting_mm_per_s": -0.41, "Vzz_1e21_V_per_m2": 4.62, "asymmetry": 0.67, "Vzz_axis": "at 86° to its shortest bond (to Co)"}}, "mean_isomer_shift_mm_per_s": 2.13}, "structure": {"cell": {"a": 12.929, "b": 4.422, "c": 7.658, "beta": 126.28}, "sites": [["Co", "2a", 0, 0, 0], ["Ni", "2d", 0, 0.5, 0.5], ["Sn", "4i", 0.0879, 0, 0.4201], ["Sn", "4i", 0.2494, 0, 0.2441], ["Sn", "4i", 0.4165, 0, 0.0823]], "relaxed_in": "r²SCAN", "starting_structure": "a calculated one from the Alexandria database"}, "ground_state": {"method": "r²SCAN", "program": "dft", "energy_above_hull_meV_per_atom": 93, "magnetic_order": "none"}, "notes_on_the_results": {"notes": ["By Löwdin's projections, Sn1's valence shell holds 1.48 s and 2.65 p electrons, of which the p orbital along the axis of Vzz holds 0.90 electrons, and the two across it 0.88 each on average; Sn2's valence shell holds 1.48 s and 2.52 p electrons, of which the p orbital along the axis of Vzz holds 0.94 electrons, and the two across it 0.79 each on average; Sn3's valence shell holds 1.45 s and 2.65 p electrons, of which the p orbital along the axis of Vzz holds 0.87 electrons, and the two across it 0.89 each on average. These counts move charge from anions to cations, so they compare only between sites with like neighbours, and to about 0.03 electron. In our tests an imbalance of under 0.2 electron followed the gradient poorly. In a few test crystals an s electron was worth about +3.6 mm/s of shift, and a p electron −0.4.", "The remaining notes are on the crystal's structure and ground state.", "The crystal's relaxation began in space group P-1 with 8 atoms in the primitive cell, and ended within 0.03 Å of the higher symmetry of space group C2/m."]}, "run_times": {"this_property": ["r²SCAN single point with electric field gradients, 2 runs (8 atoms): 26 s (1,320 k-points) and 2.3 min (2,520 k-points) on 16 vCPUs.", "r²SCAN single point (8 atoms, 616 k-points): 20 s on 16 vCPUs (AMD EPYC).", "Together these used 49 vCPU-minutes."]}}